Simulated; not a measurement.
{"formula": "TaMoS4", "space_group": "Cmm2", "property": "orbital make-up of the electronic states", "method": {"name": "r²SCAN+rVV10, with Löwdin's projections of the states", "program": "our DFT code", "known_error": "In our tests on 61 crystals, our DFT code and VASP agreed within 0.05 eV on a centre and 1 point on a share nine times in ten, but another choice of orbitals often changes a share by 10 to 60% of itself, and typically moves a centre by 0.1 eV, or by 0.3 for an early metal's d and 0.7 for a metal's p."}, "notes": ["Our DFT code projects the states on free atoms' orbitals, made orthogonal by Löwdin's method, and our own script averages over energy, so counts and shares are approximate.", "A shell's centre is the mean energy of the middle 80% of its filled states, over all its element's atoms, and its marks are the means around their 10% and 90% points. Its count includes its share of the bonds, so a formally empty shell has one too.", "Energies are from the valence-band top, and states are counted down to −17 eV. A shell may have gaps between its marks, so its centre is a mean and needn't be a level. Weight in a distant band can pull a mark far out, and the centre too.", "The shares of the highest filled and the lowest empty state are means over any states that are degenerate with them. Those within 0.3 eV can differ, since a flatter band nearby can outweigh that state.", "The rest of the states lies in shells that aren't named, such as most elements' outer s, or in no orbital, as between the atoms. Most metals' empty p shells aren't projected on, so their neighbours' counts and shares take in part of that weight.", "These states are calculated without spin–orbit coupling, which would split Ta 5d, and could mix or swap the make-up of the band edges.", "The remaining notes are on the crystal's structure and ground state.", "r²SCAN+rVV10 can choose the wrong magnetic order, or give one to a crystal that really has none."], "caution": "The crystal's structure or ground state is in some doubt; see the notes after the results.", "values": {"filled_shells": {"Ta 5d": {"electrons_per_atom": 3.8, "centre_eV": null, "lower_mark_eV": null, "upper_mark_eV": -0.4}, "Mo 4d": {"electrons_per_atom": 5.1, "centre_eV": -2.89, "lower_mark_eV": null, "upper_mark_eV": -0.3}, "S 3p": {"electrons_per_atom": 4.3, "centre_eV": -3.15, "lower_mark_eV": -5.4, "upper_mark_eV": -1.1}}, "shares_within_0.3_eV_of_the_valence_band_top_percent": {"Mo 4d": 41, "Ta 5d": 28, "S 3p": 26, "the rest": 4}, "shares_within_0.3_eV_of_the_conduction_band_bottom_percent": {"Ta 5d": 38, "Mo 4d": 37, "S 3p": 21, "the rest": 4}, "shares_of_the_highest_filled_state_percent": {"Mo 4d": 43, "Ta 5d": 30, "S 3p": 23, "the rest": 4}, "shares_of_the_lowest_empty_state_percent": {"Ta 5d": 41, "Mo 4d": 38, "S 3p": 17, "the rest": 5}}, "structure": {"cell": {"a": 3.268, "b": 12.354, "c": 5.647}, "sites": [["Ta", "2a", 0, 0, 0], ["Mo", "2b", 0, 0.5, 0.4913], ["S", "4e", 0, 0.1235, 0.6582], ["S", "4e", 0, 0.3737, 0.1638]], "relaxed_in": "r²SCAN+rVV10", "starting_structure": "a calculated one from the Open Quantum Materials Database"}, "ground_state": {"method": "r²SCAN+rVV10", "program": "our DFT code", "energy_above_hull_meV_per_atom": 14, "magnetic_order": "antiferromagnetic"}, "notes_on_the_results": {"notes": ["Part of Ta 5d lies far down, among the s bands, which pull its lower mark down to −9.9 eV, and can pull its centre too, which comes out at −3.34 eV, so neither is given as a value.", "Part of Mo 4d lies far down, among the s bands, which pull its lower mark down to −7.9 eV, so that isn't given as a value.", "The remaining notes are on the crystal's structure and ground state.", "Another structure of this formula, one from the Materials Project in space group Pm, lies 6 meV per atom below the crystal.", "In r²SCAN+rVV10, a gap as narrow as this crystal's is often half the real one, or less."]}, "run_times": {"this_property": ["Our DFT code, r²SCAN+rVV10 single point with density of states (12 atoms, 180 k-points, 900-point k-mesh for the density of states, spin-polarised): 59 s on 16 vCPUs (AMD EPYC)."]}}